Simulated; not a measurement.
{"formula": "AcAgHg2F8", "space_group": "I-4m2", "property": "effective masses", "method": {"name": "r²SCAN without spin–orbit coupling or phonons, as the bare bands' conductivity masses, averaged over each edge's carriers at 300 K", "program": "The DFT code and BoltzTraP2 26.3.1"}, "notes": ["A carrier's mass is the harmonic mean over directions.", "The distance to the next band is the least at one k-point, among the states within 0.1 eV of the edge.", "A density-of-states mass gives the effective density of states at 300 K, and can lie under the conductivity mass where a band isn't parabolic.", "Spin–orbit coupling on its heavy atoms can change the masses markedly.", "Values are capped at 50 mₑ. A heavier mass is only rough, and the interpolation's noise can make it far too light.", "Coordinates of k are in the reciprocal axes of the conventional cell.", "The remaining notes are on the crystal's structure and ground state.", "r²SCAN puts Cu's and Ag's filled d levels too high, so such a compound's gap is typically 1 to 2 eV too narrow, and can close.", "With spin–orbit coupling a gap in r²SCAN is usually too narrow, so it needn't be nearer the real one than the gap without."], "caution": "Some of these results are doubtful; see the notes after them.", "values": {"electron_mass_mₑ": 0.49, "electron_masses_by_direction_mₑ": {"in the ab plane": 0.5, "along c": 0.47}, "electron_density_of_states_mass_mₑ": 0.48, "effective_density_of_conduction_states_at_300_K_per_cm3": 8.4e+18, "conduction_bottom_at": "Γ", "distance_to_the_next_conduction_band_eV": 2.76, "hole_mass_mₑ": 37, "hole_masses_by_direction_mₑ": {"in the ab plane": 26, "along c": "over 50"}, "hole_density_of_states_mass_mₑ": 20, "effective_density_of_valence_states_at_300_K_per_cm3": 2.2e+21, "valence_top_at": "zone-boundary point k = (0, 0, 1)", "distance_to_the_next_valence_band_eV": 0.01}, "structure": {"cell": {"a": 5.744, "c": 11.277}, "sites": [["Ag", "2a", 0, 0, 0], ["Hg", "2b", 0, 0, 0.5], ["Hg", "2c", 0, 0.5, 0.25], ["Ac", "2d", 0, 0.5, 0.75], ["F", "16j", 0.2352, 0.2463, 0.3733]], "relaxed_in": "r²SCAN", "starting_structure": "a calculated one from the Alexandria database"}, "ground_state": {"method": "r²SCAN", "program": "dft", "energy_above_hull_meV_per_atom": 56, "magnetic_order": "none"}, "notes_on_the_results": {"notes": ["Holes, whose edge lies at the zone-boundary point k = (0, 0, 1): 26.0 mₑ in the ab plane and 270 along c, with a harmonic mean of 37.3. Their density-of-states mass, with all bands and valleys, is 19.8 mₑ. At the edge's own wavevector, the next band lies 0.11 eV lower. Among the states within 0.1 eV of the edge, that vertical distance falls to about 0.01 eV.", "The gap of these bands, 1.01 eV, is well under HSE06's with spin–orbit coupling, 2.36, so their edges may be other states than the real ones, or have other shapes."], "on_the_method": {"known_error": "We have no test on bands as narrow as its holes', whose masses depend strongly on the functional, and whose real carriers often hop as small polarons."}}, "run_times": {"this_property": ["r²SCAN single point with band energies, 4 runs (12 atoms, 75 k-points): from 26 s (bands at 19 k-points) to 48 s (bands at 88 k-points) on 4 vCPUs (Intel Xeon), summing to 2.4 min.", "r²SCAN single point with band energies, 2 runs (12 atoms, 75 k-points, bands at 320 k-points): 45 to 67 s each on 16 vCPUs (Intel Xeon).", "BoltzTraP2, band interpolation and Boltzmann transport (12 atoms, 4 bands, 152 irreducible k-points): 7 s on 4 vCPUs (Intel Xeon).", "Together these used 40 vCPU-minutes."]}}